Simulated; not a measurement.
{"formula": "Ti5Pd5Cu2", "space_group": "C2/m", "property": "optical response and colour of a metal", "method": {"name": "r²SCAN", "program": "dft", "known_error": "In our tests on 21 metals, its reflectance near 633 nm missed the measured one by 4 percentage points in the median, but by 19 to 28 in copper, TiN and AuAl₂, and in an earlier test by 38 in VN."}, "notes": ["The spectrum is that of independent particles, without local fields or spin–orbit coupling. The free electrons' damping isn't calculated, but taken as 0.1 eV. The transitions between bands are smeared by 0.1 eV, and their lifetimes, which would smooth peaks and dips, are left out.", "A reflectance is a flat surface's at normal incidence, and the colour is that of its mirror reflection in daylight. They and ε are means over polarisations. The film is free-standing and has that mean ε, and the sunlight is AM1.5G. The sphere is far smaller than the wavelength, and a value for a range is a mean over photon energy.", "The lowest plasmon is taken as the first energy at which ε₁ rises through zero with an ε₂ under 2, or under 5 if that zero is sharp. The strongest peak of energy loss can lie far higher. Over 8 eV ε₁ often grazes zero, so the plasmon can be many eV wide, and another zero could have counted. Its energy hasn't been tested against measurement."], "structure": {"cell": {"a": 12.754, "b": 3.274, "c": 9.258, "beta": 112.56}, "sites": [["Ti", "2a", 0, 0, 0], ["Ti", "4i", 0.1598, 0, 0.4938], ["Ti", "4i", 0.2558, 0, 0.2359], ["Pd", "2d", 0, 0.5, 0.5], ["Pd", "4i", 0.3474, 0, 0.0174], ["Pd", "4i", 0.4086, 0, 0.749], ["Cu", "4i", 0.0762, 0, 0.7399]], "relaxed_in": "r²SCAN", "starting_structure": "a calculated one from the Alexandria database"}, "values": {"unscreened_plasma_energy_of_free_electrons_eV": 2.68, "least_unscreened_plasma_energy_over_polarisations_eV": 1.54, "polarisation_of_plasmon_and_onset": "in the direction in which the crystal conducts best", "lowest_plasmon_eV": 11.7, "interband_onset_eV": null, "reflectance_percent": {"450 nm": 51, "550 nm": 52, "633 nm": 54, "650 nm": 54}, "permittivity_at_633_nm": {"ε1": 2.8, "ε2": 21}, "interband_ε2": {"0.5 eV": 70, "0.75 eV": 51, "1 eV": 41, "1.25 eV": 35, "1.5 eV": 28, "2 eV": 21, "3 eV": 17, "5 eV": 9.8}, "colour_CIELAB": {"L*": 77, "a*": 1, "b*": 1, "C*": 1}, "sunlight_absorbed_by_an_opaque_piece_percent": 43, "daylight_through_a_10_nm_film_percent": 22, "width_of_hyperbolic_range_eV": 0.0, "absorption_of_a_small_sphere_in_water_um2_per_um3": {"400 to 700 nm": 13, "700 to 1350 nm": 4.6}, "mean_interband_ε2_from_800_to_2500_nm": 43}, "ground_state": {"method": "r²SCAN", "program": "dft", "energy_above_hull_meV_per_atom": 61, "magnetic_order": "none"}, "notes_on_the_results": {"notes": ["The free electrons' plasma energy is 2.68 eV (3.6 along b, 2.4 along c and 1.5 perpendicular to the bc plane). The plasmon is given for light polarised in the direction in which the crystal conducts best. That polarisation's ε₁ first rises through zero at 0.85 eV, but with an ε₂ of 38 that is too damped to count as a plasmon. The lowest zero that is sharp, or has little loss, is the plasmon at 11.70 eV.", "For light polarised in the direction in which the crystal conducts best, the ε₂ of the transitions between bands is already over 1 at 0.3 eV, the lowest energy that is looked at, so no onset is given. A clear window, in which it stays under 1 just above the plasmon, is looked for only where the plasmon lies under 5 eV.", "At 633 nm, by axis, ε is −3.2 + 22i along b, 2.3 + 19i at 6° from c and 9.3 + 23i nearly perpendicular to the bc plane. Depending on the polarisation, the reflectance runs from 51 to 58%, a contrast of 7 points.", "The absorption of a small sphere of it in water has no strong, clear peak between 0.5 and 5 eV, but rises to 53 μm² per μm³ by 5 eV. The sphere's plasmon needs ε₁ near −3.5 and a small ε₂.", "From 0.95 eV to 2.23 eV, ε₁ is negative for one polarisation and positive for another, and that is the widest of several such stretches. But to count as hyperbolic it has to be larger in size than ε₂ in both, and no such range is 0.05 eV wide. Within that stretch it comes nearest at 1.44 eV, where ε is −5.7 + 28i at 9° from c and 4.8 + 24i nearly perpendicular to the bc plane."]}, "run_times": {"this_property": ["r²SCAN single point with independent-particle optics (12 atoms, 400 k-points, 202 bands, k·p interpolation between the k-points): 60 s on 16 vCPUs (AMD EPYC)."]}}